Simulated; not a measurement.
{"property": "binding energies and charge levels of a defect pair", "host": "monoclinic HfO₂", "formula": "HfO2", "space_group": "P2_1/c", "defect": "Ba on a site of Hf next to Lu on a site of Hf", "symbol": "Ba_Hf–Lu_Hf", "method": "The defects' values and the gaps are calculated by DFT, and not measured. The main ones are the hybrid HSE06's, with PBE0's and r²SCAN's beside them where those were obtained. The program is the DFT code, a plane-wave PAW code, at 420 eV, with one mean-value k-point in each supercell. In every functional the cell is held at r²SCAN's lattice, and the host's sites and the distances between them are r²SCAN's. At each charge r²SCAN relaxed many starts in the small cell (sites, bonds made or broken, spins and random moves), and the best of those in the main cell. HSE06 then relaxed the best few at the charges that might be stable, with further starts where a carrier might settle on one atom. PBE0, whose gap is wider, relaxed HSE06's lowest states again. Charged cells have Kumagai and Oba's correction (Phys. Rev. B 89, 195205), by our own code, with the static permittivity. Band edges are the perfect crystal's in the same functional, a hybrid's from a coarse mesh plus r²SCAN's change to a fine one, and they aren't shifted to the measured gap. As a check of the size, r²SCAN's lowest structures were relaxed again in the large cell. There is no spin–orbit coupling, dispersion term or vibrational energy. Each run's spin is collinear and fixed. Open shells with no net spin were tried only on dangling bonds in a covalent crystal, or where some moments had turned over by themselves. Holes on separate anions were mostly tried only with parallel spins, so their net spin is undecided.", "known_error": "Against 60 measured levels of pairs, most of them in Si and none a deep one in an oxide, this method's HSE06 missed by 0.09 eV on average and by at most 0.42, so close levels or spins may be in the wrong order, and 14 of the 60 came out metastable or at or beyond a band's edge. Against 18 measured binding energies HSE06 missed by 0.21 eV on average and by at most 0.74, nearly always binding too strongly. Other functionals' values weren't checked against measurements. Levels in wide-gap oxides and nitrides are probably less sure, since they move with the share of exact exchange. The large cell moved about 95% of r²SCAN's levels and bindings by 0.09 eV or less, though it tends to move a layered host's further. Searching 61 defects again, with three times the random moves, found a lower state in HSE06 for 5 of them, by 0.2 to 0.5 eV, and at 7 of 183 stable charges.", "definitions": "The two parts are nearest neighbours of their kinds of site, and an interstitial lies beside its partner or on an atom beside it. A binding energy is the separate parts' energy less the pair's, so it's positive where they attract. At a fixed charge the parts share it in the cheapest way that their counted states allow, which may leave a hole (h⁺) or an electron (e⁻) to the crystal. At a given Fermi level each has its own stable charge, and electrons come and go at that level. A neutral defect is the lowest of its neutral state and its charged ones with their carriers given to the crystal, at the band's edge or self-trapped. Each charge has the lowest sites, shape and spin that were found for it, so a level may join states on unlike sites. Levels are thermodynamic. Stable charges, structures and unlabelled values are HSE06's. A level at or just beyond an edge is of a localised state, and may lie inside the real gap, above all where HSE06's is too narrow. Another functional's values are for the same charges, from its own valence band, and may lie outside its own gap. They're left out where no such state was obtained in it, or its lowest isn't counted. A state isn't counted if a carrier has over 30% of its weight spread on the far half of the atoms, so shallow, hydrogen-like levels are missing, and such a donor or acceptor shows as charged across the gap. Nor is one in which the host breaks down at an extreme charge, by joining its anions with more holes than the parts bring or by further atoms leaving their sites, though most that have a milder charge's shape do count, as do most pairs with v_O at +2. Such states weren't searched in full. A state's energy is its cell's less the perfect cell's, with its electrons exchanged at the valence band's top and no reservoir for its atoms. Its nearest atoms are in Å from its middle. An atom's moment is the spin in its share of the cell, which can be a neighbour's dangling bond's. A small v is a vacancy.", "notes_with_values_in_HSE06_unless_they_name_another_method": ["Some of these results are doubtful; see the notes after them."], "band_gap_eV": {"HSE06": 5.69, "PBE0": 6.45, "r2SCAN": 4.59}, "binding_energies": {"at_fixed_charge": [{"reaction": "Ba_Hf(+1) + Lu_Hf(-1) → Ba_Hf–Lu_Hf(0)", "binding_eV": {"HSE06": 0.44, "r2SCAN": 0.43}}, {"reaction": "Ba_Hf(0) + Lu_Hf(-1) → Ba_Hf–Lu_Hf(-1)", "binding_eV": {"HSE06": 0.31, "PBE0": 0.31, "r2SCAN": 0.31, "r2SCAN_in_the_large_cell": 0.33}}, {"reaction": "Ba_Hf(-2) + Lu_Hf(-1) → Ba_Hf–Lu_Hf(-3)", "binding_eV": {"HSE06": -0.32, "PBE0": -0.32, "r2SCAN": -0.31, "r2SCAN_in_the_large_cell": -0.29}}], "by_fermi_level_in_HSE06": [{"fermi_level": "the host's own trapped hole's", "reaction": "Ba_Hf(+1) + Lu_Hf(+1) + 2 e⁻ → Ba_Hf–Lu_Hf(0)", "binding_eV": {"HSE06": -0.08}}, {"fermi_level": "mid-gap", "reaction": "Ba_Hf(-2) + Lu_Hf(-1) → Ba_Hf–Lu_Hf(-3)", "binding_eV": {"HSE06": -0.32}}, {"fermi_level": "the conduction band's bottom", "reaction": "Ba_Hf(-2) + Lu_Hf(-1) → Ba_Hf–Lu_Hf(-3)", "binding_eV": {"HSE06": -0.32}}], "between_neutral_defects_in_HSE06": {"binding_eV": {"HSE06": 0.66}, "with_their_carriers_in_the_crystal": []}, "further_apart_in_r2SCAN": {"charge": -3, "about": "Some pairings beyond nearest neighbours, on the nearest pair's kinds of site, each relaxed once at its spin, with no search. A negative energy means that it's bound more strongly.", "pairings": [{"sites_apart_Å": 4.54, "energy_above_the_nearest_pair_eV": {"r2SCAN": -0.1}}]}}, "stable_charges_in_HSE06": [0, -1, -3], "charge_transition_levels": [{"transition": "(0/-1)", "above_valence_band_eV": {"HSE06": 0.84, "PBE0": 1.22, "r2SCAN": 0.26, "r2SCAN_in_the_large_cell": 0.27}, "below_conduction_band_in_HSE06_eV": 4.85}, {"transition": "(-1/-3)", "above_valence_band_eV": {"HSE06": 1.89, "PBE0": 2.27, "r2SCAN": 1.1, "r2SCAN_in_the_large_cell": 1.12}, "below_conduction_band_in_HSE06_eV": 3.8}], "levels_of_metastable_charges_between": [{"transition": "(-1/-2)", "above_valence_band_eV": {"HSE06": 1.88, "PBE0": 2.27, "r2SCAN": 0.96, "r2SCAN_in_the_large_cell": 0.98}, "below_conduction_band_in_HSE06_eV": 3.8}, {"transition": "(-2/-3)", "above_valence_band_eV": {"HSE06": 1.89, "PBE0": 2.28, "r2SCAN": 1.25, "r2SCAN_in_the_large_cell": 1.25}, "below_conduction_band_in_HSE06_eV": 3.8}], "parts_alone": {"Ba_Hf": {"stable_charges_in_HSE06": [1, 0, -2], "charge_transition_levels": [{"transition": "(+1/0)", "above_valence_band_eV": {"HSE06": 0.71, "r2SCAN": 0.14}, "below_conduction_band_in_HSE06_eV": 4.97}, {"transition": "(0/-2)", "above_valence_band_eV": {"HSE06": 1.57, "PBE0": 1.95, "r2SCAN": 0.79, "r2SCAN_in_the_large_cell": 0.81}, "below_conduction_band_in_HSE06_eV": 4.12}], "levels_of_metastable_charges_between": [{"transition": "(0/-1)", "above_valence_band_eV": {"HSE06": 1.62, "PBE0": 2.01, "r2SCAN": 0.71, "r2SCAN_in_the_large_cell": 0.7}, "below_conduction_band_in_HSE06_eV": 4.06}, {"transition": "(-1/-2)", "above_valence_band_eV": {"HSE06": 1.51, "PBE0": 1.89, "r2SCAN": 0.88, "r2SCAN_in_the_large_cell": 0.92}, "below_conduction_band_in_HSE06_eV": 4.18}]}, "Lu_Hf": {"stable_charges_in_HSE06": [1, 0, -1], "charge_transition_levels": [{"transition": "(+1/0)", "above_valence_band_eV": {"HSE06": 0.24, "PBE0": 0.62}, "below_conduction_band_in_HSE06_eV": 5.45}, {"transition": "(0/-1)", "above_valence_band_eV": {"HSE06": 0.49, "PBE0": 0.87}, "below_conduction_band_in_HSE06_eV": 5.2}]}}, "states": [{"method": "HSE06", "charge": 0, "stable_for_fermi_levels_eV": [0.0, 0.84], "net_spin_μB": 1, "structure": "One O lies between the sites, with 1 O at 1.45 Å, 2 Hf at 2.09 to 2.74 Å, 1 Lu at 2.14 Å and 1 Ba at 2.66 Å. One Ba lies 0.56 Å from a 7-fold site of Hf, with 9 O at 2.38 to 3.36 Å. One Lu lies 0.41 Å from a 7-fold site of Hf, with 7 O at 2.08 to 2.76 Å. A 3-fold site of O is empty, 1.15 Å from the O, 1.56 Å from the Ba and 2.40 Å from the Lu. Its largest moments, in μB, are 0.69 on O and 0.22 on O.", "energy_eV": {"HSE06": 10768.682}, "of_which_Kumagai_Oba_correction_eV": 0, "nearest_atoms": ["O 0.82 0.14 0.63", "Ba -1.52 1.10 -0.18", "Lu 0.95 -1.54 -0.70", "O 2.11 -0.01 1.28", "O -1.03 -2.18 -0.70", "Hf 0.48 1.06 2.47", "O 2.15 -2.90 -1.74", "O 0.02 -0.42 -2.31", "O 1.66 -2.71 1.01", "O 2.54 -0.08 -1.51", "O -2.83 -0.26 -1.63", "O -0.89 3.39 -0.53", "O -1.18 2.01 2.16", "O -3.15 -0.31 1.20", "O 1.56 2.57 1.01", "O -3.10 2.50 -1.77", "Hf 3.14 1.41 -0.07", "O -0.68 -0.58 2.86", "O -3.59 2.55 1.05", "O -0.25 5.48 0.21"], "next_state_found": {"method": "HSE06", "higher_by_eV": {"HSE06": 0.05}, "net_spin_μB": 1, "structure": "One O lies between the sites, with 1 O at 1.45 Å, 2 Hf at 2.08 to 2.73 Å, 1 Lu at 2.14 Å and 1 Ba at 2.69 Å. One Ba lies 0.57 Å from a 7-fold site of Hf, with 9 O at 2.36 to 3.19 Å. One Lu lies 0.42 Å from a 7-fold site of Hf, with 7 O at 2.09 to 2.78 Å. A 3-fold site of O is empty, 1.15 Å from the O, 1.57 Å from the Ba and 2.39 Å from the Lu. Its largest moments, in μB, are 0.61 on O and 0.33 on O."}}, {"method": "HSE06", "charge": -1, "stable_for_fermi_levels_eV": [0.84, 1.88], "net_spin_μB": 0, "structure": "One O lies between the sites, with 1 O at 1.45 Å, 2 Hf at 2.09 to 2.73 Å, 1 Lu at 2.14 Å and 1 Ba at 2.66 Å. One Ba lies 0.60 Å from a 7-fold site of Hf, with 9 O at 2.35 to 3.28 Å. One Lu lies 0.42 Å from a 7-fold site of Hf, with 7 O at 2.07 to 2.79 Å. A 3-fold site of O is empty, 1.19 Å from the O, 1.51 Å from the Ba and 2.40 Å from the Lu.", "energy_eV": {"HSE06": 10769.521}, "of_which_Kumagai_Oba_correction_eV": 0.097, "nearest_atoms": ["O -0.85 0.14 -0.63", "Ba 1.52 1.06 0.16", "Lu -0.93 -1.52 0.71", "O -2.14 0.01 -1.28", "O 1.05 -2.15 0.71", "Hf -0.47 1.09 -2.45", "O -2.14 -2.88 1.74", "O -0.01 -0.40 2.32", "O -1.65 -2.68 -1.00", "O -2.53 -0.07 1.52", "O 0.81 3.22 0.75", "O 2.85 -0.24 1.66", "O 1.19 2.04 -2.17", "O 3.21 -0.30 -1.21", "O -1.54 2.58 -1.01", "O 3.16 2.50 1.78", "Hf -3.12 1.46 0.08", "O 0.69 -0.55 -2.84", "O 3.61 2.57 -1.04"], "next_state_found": {"method": "HSE06", "higher_by_eV": {"HSE06": 0.6}, "net_spin_μB": 0, "structure": "One O lies between the sites, with 1 O at 1.45 Å, 1 Hf at 2.01 Å and 1 Lu at 2.28 Å. One O lies between the sites, with 2 Hf at 1.97 to 2.02 Å, 1 O at 2.46 Å, 1 Lu at 2.61 Å and 1 Ba at 2.69 Å. One Ba lies 0.57 Å from a 7-fold site of Hf, with 9 O at 2.35 to 3.36 Å. One Lu lies on a 7-fold site of Hf, with 8 O at 2.16 to 2.61 Å. A 3-fold site of O is empty, 3.66 Å from the O, 1.21 Å from the O and 1.53 Å from the Ba. A 4-fold site of O is empty, 1.14 Å from the O, 1.33 Å from the O and 4.01 Å from the Ba. The two empty sites are 2.53 Å apart."}}, {"method": "HSE06", "charge": -2, "stable_for_fermi_levels_eV": null, "net_spin_μB": 1, "structure": "One Ba lies 0.37 Å from a 7-fold site of Hf, with 8 O at 2.37 to 3.31 Å. One Lu lies on a 7-fold site of Hf, with 7 O at 2.12 to 2.55 Å. Those two atoms are 3.72 Å apart. Of the host's other atoms, these have drawn together: Hf–O from 3.57 to 2.73 Å. Its largest moments, in μB, are 0.57 on O and 0.37 on O.", "energy_eV": {"HSE06": 10771.403}, "of_which_Kumagai_Oba_correction_eV": 0.403}, {"method": "HSE06", "charge": -3, "stable_for_fermi_levels_eV": [1.89, 5.69], "net_spin_μB": 0, "structure": "One Ba lies on a 7-fold site of Hf, with 7 O at 2.35 to 2.58 Å. One Lu lies on a 7-fold site of Hf, with 7 O at 2.11 to 2.35 Å. Those two atoms are 3.41 Å apart.", "energy_eV": {"HSE06": 10773.292}, "of_which_Kumagai_Oba_correction_eV": 0.94, "nearest_atoms": ["Ba -1.16 1.23 -0.18", "Lu 1.16 -1.23 0.18", "O 2.96 -2.28 0.48", "O 2.29 0.44 -0.56", "O -0.31 -0.24 1.49", "O 0.41 -2.79 -1.28", "O 0.16 -0.30 -1.65", "O 2.03 -0.42 2.15", "O -3.31 0.38 -0.59", "O -0.06 -2.84 1.39", "O -2.30 3.23 0.49", "O -1.95 2.09 -2.44", "O 0.14 2.59 1.55", "O 0.61 2.67 -1.40"], "next_state_found": {"method": "HSE06", "higher_by_eV": {"HSE06": 0.05}, "net_spin_μB": 0, "structure": "One Ba lies on a 7-fold site of Hf, with 7 O at 2.34 to 2.63 Å. One Lu lies on a 7-fold site of Hf, with 7 O at 2.08 to 2.48 Å. Those two atoms are 3.72 Å apart. Of the host's other atoms, these have drawn together: Hf–O from 3.57 to 2.71 Å."}}], "search": {"charges_tried": [-5, -4, -3, -2, -1, 0, 1], "r2SCAN_relaxations_in_the_small_cell": 332, "r2SCAN_relaxations_in_the_main_cell": 36, "HSE06_relaxations": 37}, "host_crystal": {"lattice": "relaxed in r²SCAN", "primitive_cell_Å": ["5.1140 0.0000 -0.0063", "0.0000 5.1815 0.0000", "-0.8642 0.0000 5.2243"], "atoms_Å": ["Hf 0.8923 0.2168 1.5230", "Hf 3.3574 4.9648 3.6950", "Hf 3.7896 2.8075 1.0828", "Hf 0.4602 2.3740 4.1351", "O -0.1845 3.8465 2.7241", "O 4.4343 1.3350 2.4938", "O 4.0022 1.2557 5.1060", "O 0.2476 3.9258 0.1120", "O 1.6318 0.8613 3.4243", "O 2.6180 4.3202 1.7937", "O 2.1859 3.4521 4.4058", "O 2.0639 1.7294 0.8121"], "static_permittivity_in_r2SCAN_xx_yy_zz": [19.8, 18.3, 15.0], "supercells": {"small": {"atoms": 96, "nearest_image_Å": 10.6}, "main": {"atoms": 144, "nearest_image_Å": 12.4, "matrix": [[-1, 2, -1], [1, 2, 1], [2, -1, -1]], "k_point": [0.23, -0.23, -0.208]}, "large": {"atoms": 288, "nearest_image_Å": 15.9}}}, "notes_on_the_results": {"notes_with_values_in_HSE06_unless_they_name_another_method": ["Ba_Hf–Lu_Hf(0) has more of the host's atoms off their sites than at -3, so its further carriers may be held by the rearranged host as much as by the defect.", "Ba_Hf–Lu_Hf(-1) has more of the host's atoms off their sites than at -3, so its further carriers may be held by the rearranged host as much as by the defect.", "Ba_Hf–Lu_Hf(+1) has a state in which atoms of the host have joined or left their sites to take the further holes, which isn't counted. It would lie under the less positive charges for a Fermi level below 1.16 eV.", "Ba_Hf(+1) has more of the host's atoms off their sites than at -2, so its further carriers may be held by the rearranged host as much as by the defect.", "Ba_Hf(+1) wasn't searched in full, and its shape wasn't carried to further charges or to pairs, so a pair's binding against it may be too weak.", "Ba_Hf(0) has more of the host's atoms off their sites than at -2, so its further carriers may be held by the rearranged host as much as by the defect.", "Ba_Hf(+2) has a state in which atoms of the host have joined or left their sites to take the further holes, which isn't counted. It would lie under the less positive charges for a Fermi level below 0.75 eV.", "Lu_Hf(+2) has a state in which atoms of the host have joined or left their sites to take the further holes, which isn't counted. It would lie under the less positive charges for a Fermi level below 0.54 eV.", "In HSE06 the host traps a hole by itself, 0.10 eV from the band's edge, so a further one that a defect holds no more than 0.05 eV deeper isn't counted."]}, "run_times": ["search of many r²SCAN relaxations, four at a time, in the small cell, 10 runs (96 atoms): 1,548 to 3,043 s each on 16 vCPUs (AMD EPYC).", "r²SCAN relaxation, in the main cell, 38 runs: 70 to 622 s each on 8 vCPUs (AMD EPYC, Intel Xeon).", "HSE06 band edges, in the primitive cell (12 atoms): 17 s on 32 vCPUs (AMD EPYC).", "r²SCAN band edges, in the primitive cell, 2 runs (12 atoms): 8 to 42 s each on 32 vCPUs (AMD EPYC).", "HSE06 relaxation, in the main cell, 38 runs: 7 to 49 s each on one H100.", "r²SCAN relaxation, in the large cell: 94 s on 32 vCPUs (AMD EPYC).", "r²SCAN relaxation, in the large cell, 4 runs: 7 to 14 s each on one H100.", "PBE0 relaxation, in the main cell, 5 runs: 7 to 12 s each on one H100.", "PBE0 band edges, in the primitive cell (12 atoms): 15 s on 32 vCPUs (AMD EPYC)."]}